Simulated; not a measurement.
{"formula": "Bi2OS2", "space_group": "Cmc2_1", "property": "piezoelectric response", "method": {"name": "r²SCAN, from the Berry phases and stresses of strained cells, the Born charges and the vibrations at Γ, at 0 K", "program": "dft", "known_error": "In our tests of r²SCAN on three crystals like wurtzite, d₃₃ was 2 to 20% from the measured one, and a soft crystal's coefficients, or those whose electrons' and atoms' parts largely cancel, can be much further off."}, "notes": ["The coefficients are the independent ones of one domain, in Voigt's notation, with x along a and y in the plane of a and b. e is for a held strain, and d for a free crystal. Both change sign in the inverted crystal.", "The values leave out spin–orbit coupling.", "The remaining notes are on the crystal's structure and ground state.", "Without spin–orbit coupling, the gap in r²SCAN of a compound of Pb, Bi or Po can be far wider than the real one, as it is in PbTe and Bi₂Te₃.", "With spin–orbit coupling a gap in r²SCAN is usually too narrow, so it needn't be nearer the real one than the gap without."], "caution": "The crystal's structure or ground state is in some doubt; see the notes after the results.", "values": {"largest_longitudinal_e_C_per_m2": 1.51, "largest_longitudinal_d_pC_per_N": 51.8, "largest_shear_d_pC_per_N": 72.7, "size_of_hydrostatic_d_pC_per_N": 21.2, "largest_longitudinal_g_mV_m_per_N": 157, "largest_thickness_coupling_k2_percent": 11.8, "largest_shear_thickness_coupling_k2_percent": 14.0, "largest_clamped_film_e31f_C_per_m2": 1.23, "largest_harvesting_figure_GPa": 4.8, "e_C_per_m2": {"e15": -1.06, "e24": 0.59, "e31": -0.78, "e32": 0.1, "e33": -1.33}, "d_pC_per_N": {"d15": -38.2, "d24": 26.2, "d31": -4.8, "d32": 35.5, "d33": -51.8}, "elastic_constants_GPa": {"C11": 111, "C12": 32.7, "C13": 27.1, "C22": 69.2, "C23": 42.5, "C33": 52.2, "C44": 22.5, "C55": 27.7, "C66": 33.2}}, "structure": {"cell": {"a": 3.924, "b": 15.401, "c": 7.515}, "sites": [["Bi", "4a", 0, 0.0577, 0], ["Bi", "4a", 0, 0.3298, 0.1389], ["O", "4a", 0, 0.1005, 0.7203], ["S", "4a", 0, 0.2989, 0.5002], ["S", "4a", 0, 0.4545, 0.8685]], "relaxed_in": "r²SCAN", "starting_structure": "a calculated one from the Alexandria database"}, "ground_state": {"method": "r²SCAN", "program": "dft", "energy_above_hull_meV_per_atom": 33, "magnetic_order": "none"}, "notes_on_the_results": {"notes": ["The longitudinal e is largest in size along (x, y, z) = (0.62, 0.00, 0.79), at −1.51 C/m². Of that, −0.10 comes from the electrons with the atoms held, and −1.41 from the atoms' shifts, to which the vibration at 97 cm⁻¹ (74% S and 16% Bi, by kinetic energy) gives −0.93.", "A plate's most nearly longitudinal thickness vibration has a coupling k² of up to 11.8%, with the plate's normal along c. Along it, the static permittivity with the cell held is 28.7, and the stiffness against stretching is 52 GPa. A shear thickness vibration's k² is up to 14.0%, with the normal along (x, y, z) = (0.00, 0.50, 0.87). Its motion is along (x, y, z) = (0.00, 0.78, −0.62), with an e of 0.76 C/m² in size and a stiffness at zero field of 10.9 GPa. The static permittivity along that normal is 36.8.", "In a film that its substrate holds in the plane, the transverse coefficient e₃₁,f, which is the charge on its faces for a stretch in the plane, is up to 1.23 C/m² in size, with the film's normal along (x, y, z) = (0.00, 0.80, 0.60). With that normal, e₃₁,f is −1.23 C/m² for a stretch along (x, y, z) = (0.00, −0.60, 0.80), against −0.62 for one across that. Of the −1.23, −0.90 comes from the electrons with the atoms held, and −0.33 from the atoms' shifts, to which the vibration at 48 cm⁻¹ (82% Bi and 12% S, by kinetic energy) gives −0.28. The harvesting figure e₃₁,f²/ε is up to 4.8 GPa, with the normal along c, where e₃₁,f is 1.18 C/m² in size and the film's relative permittivity is 32.5.", "In size, the largest longitudinal d is 51.8 pC/N, along c. The largest voltage coefficient g of a plate with electrodes on its faces, which is d over the free crystal's permittivity, both along its normal, is 157 mV m/N, along c. The largest shear coefficient of any cut is 72.7 pC/N in size, with the field along (x, y, z) = (0.00, 0.54, 0.84), and the shear in a plane that contains the field. The hydrostatic coefficient, which is the polarisation that an equal pressure on all sides gives, is 21.2 pC/N in size. For a field along the polar axis, in whichever sense gives the larger result, the least of the three principal strain coefficients is −35.5 pC/N.", "The remaining notes are on the crystal's structure and ground state.", "The crystal lies 33 meV per atom above another structure of this formula, one from the Materials Project in space group P4/nmm."]}, "run_times": {"this_property": ["r²SCAN DFPT Γ-point phonons, permittivity and Born charges with their ground state (10 atoms, 80 k-points, further k-points of its own for the field's response): 61 s on 16 vCPUs (AMD EPYC).", "r²SCAN single point with Berry-phase polarisation (10 atoms, 405 k-points): 33 s on 4 vCPUs (AMD EPYC).", "r²SCAN single point with Berry-phase polarisation, 6 runs (10 atoms, 405 k-points): 14 to 21 s each on 16 vCPUs (AMD EPYC), summing to 98 s.", "Together these used 45 vCPU-minutes."]}}